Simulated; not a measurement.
{"formula": "Pd2MnAl", "space_group": "Fm-3m", "property": "magnetocrystalline anisotropy and orbital moments", "method": {"name": "r²SCAN with spin–orbit coupling, by second variation with a local stand-in for r²SCAN's exchange–correlation kernel in the spins' response", "program": "dft", "known_error": "We haven't tested its orbital moments against measurements."}, "notes": ["Orbital moments are means over a site's atoms, within atomic spheres, in second variation, and positive where parallel to the atom's spin.", "The finest k-mesh has 729 points, with 45 empty bands and a smearing of 0.1 eV.", "The remaining notes are on the crystal's structure and ground state.", "r²SCAN can give a metal moments that are too large, or that the real one lacks, and can choose the wrong order."], "caution": "The crystal's structure or ground state is in some doubt; see the notes after the results.", "structure": {"cell": {"a": 6.151}, "sites": [["Pd", "8c", 0.25, 0.25, 0.25], ["Mn", "4a", 0, 0, 0], ["Al", "4b", 0.5, 0.5, 0.5]], "relaxed_in": "r²SCAN", "starting_structure": "a calculated one from the Materials Project"}, "values": {"anisotropy_constant_MJ_per_m3": null, "spin_magnetisation_T": 0.87, "orbital_moments_μB": {"spins along a": {"Pd": 0.012, "Mn": 0.006}}}, "ground_state": {"method": "r²SCAN", "program": "dft", "energy_above_hull_meV_per_atom": 17, "magnetic_order": "ferromagnetic", "kind_of_order_is_decided_in_this_method": false}, "notes_on_the_results": {"notes": ["Spin–orbit coupling is added to the collinear state by second variation. In r²SCAN the spin moments within atomic spheres are Pd 0.15, Mn 4.07, Al −0.04 μB.", "The crystal and its order are cubic, so to second order in the coupling no direction is favoured. The fourth-order constant that is left isn't calculated. In a metal it is usually some hundredths of a MJ/m³, but can be much more where an atom has a large orbital moment.", "The remaining notes are on the crystal's structure and ground state.", "The magnetic order is undecided, since the lowest states are too close to rank with confidence."]}, "run_times": {"this_property": ["r²SCAN single point with force-theorem magnetic anisotropy (4 atoms, 9×9×9 k-mesh, spin-polarised): 13 s on 4 vCPUs (AMD EPYC)."]}}